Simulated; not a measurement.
{"formula": "TaAgAu2", "space_group": "R3m", "property": "Bader charges", "method": {"name": "r²SCAN, with Bader's analysis of the density", "program": "our DFT code", "known_error": "In our tests on over 100 crystals, our DFT code's and VASP's mean charges of an element differed by 0.01 e in the median, and by about 0.3 e at most, in perchlorates, where our DFT code's match a calculation with all the electrons."}, "notes": ["A Bader charge is not an oxidation state: in a salt it's usually smaller, and in an alloy it also counts how the atoms share the space.", "Our own script averages the atoms' charges, and gives any maximum of the density on a bond between two like atoms of a non-metal or metalloid to those atoms.", "Electrons between the atoms, as in an electride, count as an atom's unless the density has a maximum there.", "The values leave out spin–orbit coupling."], "values": {"mean_charges_e": {"Ta": 0.9, "Ag": 0.08, "Au": -0.49}, "mean_basin_volumes_Å3": {"Ta": 15.2, "Ag": 16.9, "Au": 19.1}}, "structure": {"cell": {"a": 2.944, "c": 28.081}, "sites": [["Ta", "3a", 0, 0, 0], ["Ag", "3a", 0, 0, 0.167], ["Au", "3a", 0, 0, 0.5852], ["Au", "3a", 0, 0, 0.7482]], "relaxed_in": "r²SCAN", "starting_structure": "a calculated one from the Alexandria database"}, "ground_state": {"method": "r²SCAN", "program": "our DFT code", "energy_above_hull_meV_per_atom": 110, "magnetic_order": "none"}, "run_times": {"this_property": ["Our DFT code, r²SCAN single point with Bader charges (4 atoms, 3,456 k-points): 38 s on 4 vCPUs (Intel Xeon)."]}}